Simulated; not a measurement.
{"formula": "SrLa2Pt", "space_group": "R3m", "property": "magnetic moments under pressure", "method": {"name": "r²SCAN, from cells of slightly less and more volume with the shape and atoms relaxed, at 0 K", "program": "dft", "known_error": "In our tests of r²SCAN on three strongly magnetic metals, the net moment's fall with pressure was within 12% of the measured one in two of them, but three times too small in YFe₂, and in 29 crystals whose d ln m/d ln V was 1 or more, another meta-GGA found no magnetic order in half, and typically differed by a factor of two in the rest."}, "notes": ["The values leave out spin–orbit coupling.", "The remaining notes are on the crystal's structure and ground state.", "r²SCAN can give a metal moments that are too large, or that the real one lacks, and can choose the wrong order."], "caution": "Some of these results are doubtful; see the notes after them.", "values": {"log_moment_slope_with_log_volume": null, "hydrostatic_bulk_modulus_GPa": null}, "structure": {"cell": {"a": 4.308, "c": 30.326}, "sites": [["Sr", "3a", 0, 0, 0], ["La", "3a", 0, 0, 0.2197], ["La", "3a", 0, 0, 0.4502], ["Pt", "3a", 0, 0, 0.8354]], "relaxed_in": "r²SCAN", "starting_structure": "a calculated one from the Alexandria database"}, "ground_state": {"method": "r²SCAN", "program": "dft", "energy_above_hull_meV_per_atom": 64, "magnetic_order": "ferromagnetic", "kind_of_order_is_decided_in_this_method": false}, "notes_on_the_results": {"notes": ["Under pressure the cell's shape doesn't follow smoothly, so the numbers that follow may be far off, and don't count as results. With 2% less and more volume (steps of 0.02 in ln V), and the shape and atoms relaxed, in the same magnetic order, the pressure changes by +0.31 and −0.41 GPa, which is a bulk modulus of 17.9 GPa. Each 1% of volume changes a by 0.22% and c by 0.55%. The integral of the spin density's size, which is 0.33 μB per atom, changes by −9.75% when squeezed and by −1.92% when stretched, but some spins turn over, so no slope is given.", "Its elastic constants didn't settle whether the structure is mechanically stable, and these results are for it with its symmetry kept."]}, "run_times": {"this_property": ["r²SCAN relaxation in a fixed cell, 7 runs (4 atoms, 1,728 k-points, spin-polarised): from 56 s (3 steps) to 4.0 min (4 steps) on 16 vCPUs, summing to 16 min."]}}